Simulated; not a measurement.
{"subject": "Ge with P on 1.56% of the Ge sites (6.8×10²⁰ cm⁻³)", "series": ["Dopants on 1.56% of the Ge sites of Ge (6.8×10²⁰ cm⁻³)", "P in Ge"], "host": {"name": "Ge", "space_group": "Fd-3m", "conventional_vectors_ang": {"a": [5.676, 0.0, 0.0], "b": [0.0, 5.676, 0.0], "c": [0.0, 0.0, 5.676]}, "about": "Its lattice was relaxed beforehand in our DFT code, with r²SCAN. Its conduction edge is taken at L, whose valleys hold nearly all of its electrons, though at this lattice most of these methods put the valley at Γ a little lower.", "conduction_edge_at": "L", "valence_edge_at": "Γ"}, "cell": {"about": "One neutral dopant in a periodic cell with the undoped lattice, so the dopants form an ordered array, all of them substitutional, with no pairs, clusters or compensating defects. It doesn't show whether so much can be dissolved, or how much of it would be active in a real sample. In particular, one neutral dopant can't form a negative DX centre by taking another's electron.", "formula": "Ge63P", "nearest_dopants_apart_ang": 11.4, "vectors_ang": [[11.353, 0.0, 0.0], [0.0, 11.353, 0.0], [0.0, 0.0, 11.353]]}, "structure": {"method": "r²SCAN in VASP 6.6.1 (our patched build), on a k-mesh of 3×3×3, through Γ, with our own optimiser. PBEsol first relaxed 6 starts with no symmetry in a cell of 64 atoms: the dopant on its site, with its neighbours moved out or in, with a bond broken in either of two ways, and shaken. r²SCAN then relaxed the lowest few there, each with the symmetry that it nearly had, and the best once more with no symmetry and a bond stretched. A form with less symmetry is taken only if it's lower by about 0.03 eV. In r²SCAN, a dopant whose valence differs from the replaced atom's began with a moment, and unless one is given lost it, or was lower without it. A hybrid's own relaxation, which wasn't run, might trap a carrier that this leaves free.", "site": "Ge site, beside 4 Ge", "point_group": "-43m", "keeps_the_site's_symmetry": true, "dopant's_move_ang": 0.0, "bonds_ang": ["Ge 2.431", "Ge 2.431", "Ge 2.431", "Ge 2.431"], "the_replaced_atom's_bonds_ang": ["Ge 2.458", "Ge 2.458", "Ge 2.458", "Ge 2.458"], "atoms_near_the_dopant_ang": ["P 0.000 0.000 0.000", "Ge -1.404 -1.404 -1.404", "Ge -1.404 1.404 1.404", "Ge 1.404 -1.404 1.404", "Ge 1.404 1.404 -1.404", "Ge 0.019 2.833 2.833", "Ge -0.019 2.833 -2.833", "Ge -0.019 -2.833 2.833", "Ge 0.019 -2.833 -2.833", "Ge 2.833 0.019 2.833", "Ge 2.833 -0.019 -2.833", "Ge 2.833 2.833 0.019", "Ge 2.833 -2.833 -0.019", "Ge -2.833 -0.019 2.833", "Ge -2.833 0.019 -2.833", "Ge -2.833 2.833 -0.019", "Ge -2.833 -2.833 0.019"]}, "lattice_strain": {"method": "r²SCAN in VASP 6.6.1 (our patched build): the doped cell's stress, less the undoped cell's and corrected for the plane waves' cutoff and the forces left on its atoms, over the host's stiffness. This is the strain that would free the cell, to first order, averaged over the dopant's orientations. It includes the free carriers' own effect. The bands below are at the undoped lattice, and the gap's further change is the undoped host's under this strain, in r²SCAN.", "known_error": "Against measured lattices, for 17 dopants in Si, Ge, diamond, GaAs, GaSb and two oxides, the median error in the strain over the dopants' density was 0.25 Å³, or 9%, with every sign right, which passed our check. In those oxides, Nb's in SrTiO₃ was 1% too large, and Sn's in In₂O₃ 37% too small. It has no layered host. ", "mean_linear_strain_percent": 0.061, "linear_strain_over_the_dopants'_density_ang3": 0.89, "gap's_further_change_eV": -0.006}, "bands": {"method": "Each method is a self-consistent run in VASP 6.6.1 (our patched build) on the structure above, with a Gaussian smearing of 0.08 eV and no spin–orbit coupling. Our own script unfolds its orbitals by projecting them on the host's Bloch states. A doped cell's band edge is where most of the weight of the host's edge state has gone, so the dopant's own states may lie in the gap beyond it. Where the dopant splits degenerate states, an edge or valley is the mean of those that fold onto one k-point of the cell. Changes are from the same cell with no dopant, and an edge's own shift is against the mean potential at the cores of the host's atoms beyond the dopant's neighbours. A share on an atom is that of the weight within all the atoms' spheres. Carriers count as free where over half of their orbital (or 35%, if that gives a whole number of them) lies on the host's few states nearest the edge, or nearly all on its nearest dozen, and the edge itself holds some. Two filled orbitals that share one such state evenly count as one. The plane waves reach 330 eV, with the PAW files Ge_GW and P_GW. The undoped host's Fermi surface for that many carriers comes from fine k-meshes of its primitive cell, in the same method, at 0 K, and gives the rigid bands' values. The unfolded band's shift and slope at 4 pairs of k-points then give the values with the dopant, and those with the same carriers in a uniform background in its place. Those points lie away from the array's Bragg planes, on HSE06's surface for the nearest of 0.5, 1, 2 or 3 carriers in the cell. An ordered array also slows an orbital just by mixing in the host's states that it folds nearby, as a random alloy wouldn't. So the slope is divided by that which the same mixture of up to 14 of the nearest would have in the rigid bands. The Fermi level and the edges keep the array's repulsion between those states, except among nearly level ones, whose mean is taken. The optical mass is ne²/ε₀ωp², with ωp unscreened, so a measured plasma edge lies lower by about √ε∞. It has no enhancement by phonons. None of these functionals has the carriers' dynamical screening, which narrows a real doped crystal's gap, and only the hybrid has part of their exchange. The absorption edge is the lowest vertical transition that the carriers don't block, whether or not it's allowed, with no excitons or band tails. The band that holds no carriers is taken to shift as its edge does. The array folds host states near the conduction edge onto each other, and the dopant's self-consistent potential mixes them. The scattering potential is the root-mean-square matrix element between those that first become nearly level, about 0.02 eV from the edge and 0.96 Å⁻¹ apart, times the cell's volume. Where a second band is nearly level at the same wavevector, the mean includes the element with it too, which may be zero by symmetry. In the Born approximation the rate of scattering between them goes as its square. It isn't a mobility, and says nothing of scattering between other states. It's left out where the dopant mixes them strongly with further levels.", "known_error": "The masses missed our check against measured plasma energies: for 10 pairs of host and dopant, HSE06's median error was 32%, and the meta-GGAs' 19 to 34%. In HSE06, Mo in In₂O₃ got no mass, and counts as a miss. P in Ge was within 1%, Sn in In₂O₃ about 10% too light, C in GaAs 45% too heavy, and Nb in SrTiO₃ 65% too light. Two labs' masses for Al in ZnO themselves differ by a factor of 1.8. The rise of the absorption edge, or of the Fermi level over the valence edge, missed our check: for 10 donors in oxides and GaN, HSE06's was always above the measured one, by a median of 0.24 eV, or 82%, and the meta-GGAs' by 0.23 to 0.29 eV. It had the right order in 39 of the 41 pairs of one lab's samples that differ by over 0.05 eV. The gap's narrowing by carriers missed our check: for Si in β-Ga₂O₃ and Zn in GaAs, HSE06 gave only about 12% of that inferred from measurements, and the meta-GGAs about 5%. In our tests on F in ZnO and Al in Si, a cutoff of 620 eV with finer grids moved the meta-GGAs' change of gap, Fermi level and mass by at most 1%. For Al in 54 atoms of Si, a finer k-mesh moved HSE06's by 3%, 1% and under 1%. The array's shape matters. For 147 dopants in two shapes of cell, scaled to one concentration, r²SCAN's change of gap differed by a median of 0.012 eV (28% of it), and for one in ten by over 0.04 eV, or more than its own size. Between two shapes of cell, for 120 donors and acceptors in r²SCAN, the dopant's effect on the Fermi level differed by a median of 0.006 eV (2% of its depth), and for one in ten by over 0.04 eV (9%). Its effect on the mass differed by under 4% of the mass for nine in ten. ", "HSE06, a screened hybrid": {"k_mesh": "2×2×2, shifted off Γ", "spin": "It was run without spin.", "outcome": "Each dopant gives 1 free electron to the host's conduction band, or 6.8×10²⁰ cm⁻³.", "undoped_gap_eV": 0.734, "gap_change_eV": -0.046, "conduction_edge": {"shift_eV": -0.115, "weight_kept_percent": 96, "on_the_dopant_percent": 2.2, "split_between": [{"shift_eV": -0.368, "weight_percent": 14}, {"shift_eV": -0.074, "weight_percent": 83}]}, "valence_edge": {"shift_eV": -0.07, "weight_kept_percent": 99, "on_the_dopant_percent": 1.2}, "next_valleys": [{"band": "conduction", "at": "Γ", "from_the_edge_when_undoped_eV": -0.042, "change_eV": -0.015}, {"band": "conduction", "at": "0.81 of the way from Γ to X", "from_the_edge_when_undoped_eV": 0.322, "change_eV": 0.022}], "free_electrons": {"with_the_dopant": {"fermi_level_above_the_conduction_edge_eV": 0.375, "fermi_level_above_the_valence_edge_eV": 1.063, "absorption_edge's_rise_eV": 0.379, "optical_mass_in_electron_masses": 0.171, "unscreened_plasma_energy_eV": 2.35}, "undoped_in_a_uniform_background": {"gap_change_eV": -0.028, "fermi_level_above_the_conduction_edge_eV": 0.406, "absorption_edge's_rise_eV": 0.428, "optical_mass_in_electron_masses": 0.164, "unscreened_plasma_energy_eV": 2.39}, "undoped_with_rigid_bands": {"fermi_level_above_the_conduction_edge_eV": 0.401, "absorption_edge's_rise_eV": 0.451, "optical_mass_in_electron_masses": 0.166, "unscreened_plasma_energy_eV": 2.38, "states_at_the_fermi_level_per_eV_cm3": 4.5e+21}}, "band_at_the_fermi_surface": {"slope_over_the_undoped_band's": 0.97, "at_each_pair_of_k_points": [0.98, 0.97, 0.97, 0.97], "with_only_the_seven_nearest_put_down_to_the_array": 0.94, "with_the_array's_own_slowing": 0.9, "weight_kept_percent": 87, "on_the_dopant_percent": 6.8, "mostly_in_its_shell": "s", "on_the_replaced_atom_when_undoped_percent": 1.6}, "scattering_potential_for_electrons_eV_ang3": 110.0, "notes": ["In this method the undoped conduction band has another state 0.03 eV further into the gap than the edge that is followed, and so a narrower gap than is given."]}, "r²SCAN, a meta-GGA": {"k_mesh": "6×6×6, shifted off Γ", "spin": "It was run without spin.", "outcome": "Each dopant gives 1 free electron to the host's conduction band, or 6.8×10²⁰ cm⁻³.", "undoped_gap_eV": 0.448, "gap_change_eV": -0.026, "conduction_edge": {"shift_eV": -0.093, "weight_kept_percent": 96, "on_the_dopant_percent": 2.1, "split_between": [{"shift_eV": -0.334, "weight_percent": 12}, {"shift_eV": -0.058, "weight_percent": 84}]}, "valence_edge": {"shift_eV": -0.067, "weight_kept_percent": 98, "on_the_dopant_percent": 1.2}, "next_valleys": [{"band": "conduction", "at": "Γ", "from_the_edge_when_undoped_eV": -0.062, "change_eV": -0.019}, {"band": "conduction", "at": "0.81 of the way from Γ to X", "from_the_edge_when_undoped_eV": 0.346, "change_eV": 0.007}], "free_electrons": {"with_the_dopant": {"fermi_level_above_the_conduction_edge_eV": 0.38, "fermi_level_above_the_valence_edge_eV": 0.803, "absorption_edge's_rise_eV": 0.43, "optical_mass_in_electron_masses": 0.174, "unscreened_plasma_energy_eV": 2.33}, "undoped_in_a_uniform_background": {"gap_change_eV": -0.007, "fermi_level_above_the_conduction_edge_eV": 0.41, "absorption_edge's_rise_eV": 0.479, "optical_mass_in_electron_masses": 0.166, "unscreened_plasma_energy_eV": 2.38}, "undoped_with_rigid_bands": {"fermi_level_above_the_conduction_edge_eV": 0.409, "absorption_edge's_rise_eV": 0.485, "optical_mass_in_electron_masses": 0.166, "unscreened_plasma_energy_eV": 2.38, "states_at_the_fermi_level_per_eV_cm3": 4.4e+21}, "rigid_bands'_change_with_spin_orbit_coupling": {"fermi_level's_depth_eV": 0.0, "optical_mass_percent": 0}}, "band_at_the_fermi_surface": {"slope_over_the_undoped_band's": 0.96, "at_each_pair_of_k_points": [0.88, 0.96, 0.96, 0.96], "with_only_the_seven_nearest_put_down_to_the_array": 0.93, "with_the_array's_own_slowing": 0.89, "weight_kept_percent": 87, "on_the_dopant_percent": 6.8, "mostly_in_its_shell": "s", "on_the_replaced_atom_when_undoped_percent": 1.6}, "scattering_potential_for_electrons_eV_ang3": 100.0, "notes": ["In this method the undoped conduction band has another state 0.06 eV further into the gap than the edge that is followed, and so a narrower gap than is given."]}, "TASK, a meta-GGA made for band gaps": {"k_mesh": "6×6×6, shifted off Γ", "spin": "It was run without spin.", "outcome": "Each dopant gives 1 free electron to the host's conduction band, or 6.8×10²⁰ cm⁻³.", "undoped_gap_eV": 0.785, "gap_change_eV": -0.034, "conduction_edge": {"shift_eV": -0.106, "weight_kept_percent": 96, "on_the_dopant_percent": 2.4, "split_between": [{"shift_eV": -0.347, "weight_percent": 12}, {"shift_eV": -0.071, "weight_percent": 84}]}, "valence_edge": {"shift_eV": -0.072, "weight_kept_percent": 99, "on_the_dopant_percent": 1.2}, "next_valleys": [{"band": "conduction", "at": "Γ", "from_the_edge_when_undoped_eV": -0.077, "change_eV": -0.011}, {"band": "conduction", "at": "0.81 of the way from Γ to X", "from_the_edge_when_undoped_eV": 0.439, "change_eV": -0.01}], "free_electrons": {"with_the_dopant": {"fermi_level_above_the_conduction_edge_eV": 0.385, "fermi_level_above_the_valence_edge_eV": 1.137, "absorption_edge's_rise_eV": 0.45, "optical_mass_in_electron_masses": 0.172, "unscreened_plasma_energy_eV": 2.34}, "undoped_in_a_uniform_background": {"gap_change_eV": -0.012, "fermi_level_above_the_conduction_edge_eV": 0.419, "absorption_edge's_rise_eV": 0.506, "optical_mass_in_electron_masses": 0.165, "unscreened_plasma_energy_eV": 2.39}, "undoped_with_rigid_bands": {"fermi_level_above_the_conduction_edge_eV": 0.418, "absorption_edge's_rise_eV": 0.516, "optical_mass_in_electron_masses": 0.165, "unscreened_plasma_energy_eV": 2.39, "states_at_the_fermi_level_per_eV_cm3": 3e+21}}, "band_at_the_fermi_surface": {"slope_over_the_undoped_band's": 0.96, "at_each_pair_of_k_points": [0.92, 0.97, 0.96, 0.96], "with_only_the_seven_nearest_put_down_to_the_array": 0.93, "with_the_array's_own_slowing": 0.89, "weight_kept_percent": 87, "on_the_dopant_percent": 7.0, "mostly_in_its_shell": "s", "on_the_replaced_atom_when_undoped_percent": 1.6}, "scattering_potential_for_electrons_eV_ang3": 100.0, "notes": ["In this method the undoped conduction band has another state 0.08 eV further into the gap than the edge that is followed, and so a narrower gap than is given."]}, "LAK, a meta-GGA made for gaps and bonding": {"k_mesh": "6×6×6, shifted off Γ", "spin": "It was run without spin.", "outcome": "Each dopant gives 1 free electron to the host's conduction band, or 6.8×10²⁰ cm⁻³.", "undoped_gap_eV": 0.754, "gap_change_eV": -0.031, "conduction_edge": {"shift_eV": -0.098, "weight_kept_percent": 96, "on_the_dopant_percent": 2.7, "split_between": [{"shift_eV": -0.318, "weight_percent": 16}, {"shift_eV": -0.062, "weight_percent": 72}, {"shift_eV": 0.003, "weight_percent": 8}]}, "valence_edge": {"shift_eV": -0.067, "weight_kept_percent": 99, "on_the_dopant_percent": 1.2}, "next_valleys": [{"band": "conduction", "at": "Γ", "from_the_edge_when_undoped_eV": 0.032, "change_eV": -0.024}, {"band": "conduction", "at": "0.81 of the way from Γ to X", "from_the_edge_when_undoped_eV": 0.301, "change_eV": 0.009}], "free_electrons": {"with_the_dopant": {"fermi_level_above_the_conduction_edge_eV": 0.341, "fermi_level_above_the_valence_edge_eV": 1.063, "absorption_edge's_rise_eV": 0.289, "optical_mass_in_electron_masses": 0.187, "unscreened_plasma_energy_eV": 2.25}, "undoped_in_a_uniform_background": {"gap_change_eV": -0.007, "fermi_level_above_the_conduction_edge_eV": 0.374, "absorption_edge's_rise_eV": 0.346, "optical_mass_in_electron_masses": 0.178, "unscreened_plasma_energy_eV": 2.3}, "undoped_with_rigid_bands": {"fermi_level_above_the_conduction_edge_eV": 0.374, "absorption_edge's_rise_eV": 0.354, "optical_mass_in_electron_masses": 0.178, "unscreened_plasma_energy_eV": 2.3, "states_at_the_fermi_level_per_eV_cm3": 4.8e+21}}, "band_at_the_fermi_surface": {"slope_over_the_undoped_band's": 0.96, "at_each_pair_of_k_points": [0.94, 0.96, 0.96, 0.95], "with_only_the_seven_nearest_put_down_to_the_array": 0.92, "with_the_array's_own_slowing": 0.87, "weight_kept_percent": 85, "on_the_dopant_percent": 7.2, "mostly_in_its_shell": "s", "on_the_replaced_atom_when_undoped_percent": 1.6}, "scattering_potential_for_electrons_eV_ang3": 110.0}, "agreement": "The methods agree on the number of free carriers. At the undoped lattice the gap narrows in HSE06, r²SCAN, TASK and LAK. Against the rigid bands', the optical mass changes by no more than 8% in HSE06, r²SCAN, TASK and LAK."}, "run_times": ["PBEsol relaxation of a doped cell in VASP, 6 runs (64 atoms): 182 to 336 s each on 8 vCPUs (AMD EPYC, Intel Xeon).", "r²SCAN relaxation of a doped cell in VASP (64 atoms): 411 s on 16 vCPUs (AMD EPYC).", "r²SCAN relaxation of a doped cell in VASP (64 atoms): 1,300 s on 32 vCPUs (AMD EPYC).", "r²SCAN bands of the doped cell in VASP (64 atoms): 279 s on 32 vCPUs (AMD EPYC).", "r²SCAN stress of the doped cell in VASP (64 atoms): 678 s on 16 vCPUs (AMD EPYC).", "r²SCAN stress of the undoped cell in VASP (64 atoms): 479 s on 16 vCPUs (AMD EPYC).", "r²SCAN bands of the undoped cell in VASP (64 atoms): 293 s on 32 vCPUs (AMD EPYC).", "r²SCAN bands of the undoped cell with carriers in a uniform background in VASP (64 atoms): 430 s on 32 vCPUs (AMD EPYC).", "TASK bands of the doped cell in VASP (64 atoms): 296 s on 32 vCPUs (AMD EPYC).", "TASK bands of the undoped cell in VASP (64 atoms): 286 s on 32 vCPUs (AMD EPYC).", "TASK bands of the undoped cell with carriers in a uniform background in VASP (64 atoms): 269 s on 32 vCPUs (AMD EPYC).", "LAK bands of the doped cell in VASP (64 atoms): 273 s on 32 vCPUs (Intel Xeon).", "LAK bands of the undoped cell in VASP (64 atoms): 278 s on 32 vCPUs (Intel Xeon).", "LAK bands of the undoped cell with carriers in a uniform background in VASP (64 atoms): 267 s on 32 vCPUs (Intel Xeon).", "HSE06 bands of the doped cell in VASP (64 atoms): 1,747 s on 32 vCPUs (AMD EPYC).", "HSE06 bands of the undoped cell in VASP (64 atoms): 974 s on 32 vCPUs (AMD EPYC).", "HSE06 bands of the undoped cell with carriers in a uniform background in VASP (64 atoms): 1,145 s on 32 vCPUs (AMD EPYC)."]}